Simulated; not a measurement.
{"formula": "CrF5", "space_group": "C2/c", "property": "refractive index and optical absorption", "method": {"name": "r²SCAN+U+rVV10 by independent particles, moved to HSE06's gap, without excitons, local fields, phonons or spin–orbit coupling", "program": "dft", "known_error": "We have no test on magnets, and in our tests on 54 other crystals with direct gaps over 1.2 eV, it missed the refractive index measured below the gap by 3% on average."}, "notes": ["The onsets share the error of HSE06's gap. In our tests on 44 magnetic insulators of 3d metals, HSE06 missed the measured gap, mostly an edge of absorption, by 0.7 eV on average, and was usually too wide.", "Coordinates of k are in the reciprocal axes of the conventional cell.", "The remaining notes are on the crystal's structure and ground state.", "In our tests on five chlorides and bromides, the gap in r²SCAN with a U was up to 1.5 eV too narrow. We have tested no fluoride, whose gap may be several eV too narrow.", "r²SCAN+U+rVV10 can choose the wrong magnetic order, or give one to a crystal that really has none."], "caution": "Some of these results are doubtful; see the notes after them.", "structure": {"cell": {"a": 9.223, "b": 4.767, "c": 6.982, "beta": 112.02}, "sites": [["Cr", "4a", 0, 0, 0], ["F", "4e", 0, 0.1537, 0.25], ["F", "8f", 0.0924, 0.2985, 0.9626], ["F", "8f", 0.181, 0.1454, 0.6306]], "relaxed_in": "r²SCAN+U+rVV10 (U = 1 eV on Cr)", "starting_structure": "a calculated one from the Materials Project"}, "values": {"refractive_index_at_long_wavelengths": 1.91, "electronic_permittivity": 3.66, "refractive_index_at_589_nm": 2.02, "refractive_index_at_589_nm_by_polarisation": {"along c": 1.82, "along b": 2.07, "perpendicular to the bc plane": 2.15}, "birefringence_at_long_wavelengths": 0.283, "birefringence_at_589_nm": 0.34, "abbe_number": null, "onset_of_direct_absorption_at_1_per_μm_eV": 2.48, "onset_above_band_gap_eV": 0.06, "onset_of_direct_absorption_at_10_per_μm_eV": 4.15, "direct_absorption_at_589_nm_per_μm": 0, "efficiency_of_an_ideal_solar_cell_0.5_μm_thick_by_direct_absorption_percent": 9.9}, "ground_state": {"method": "r²SCAN+U+rVV10", "program": "dft", "energy_above_hull_meV_per_atom": 53, "magnetic_order": "ferromagnetic"}, "notes_on_the_results": {"notes": ["Every transition is moved up by 1.71 eV, which makes the least direct gap 2.48 eV, as in HSE06. The band gap in HSE06 is 2.42 eV, and without phonons nothing is absorbed between the two.", "The transition across r²SCAN+U+rVV10's least direct gap, at the zone-boundary point k = (0.5, 0.5, 0), is forbidden or nearly so: its Kane energy 2|p|²/m is under 0.01 eV. No transition at that point up to 3.0 eV higher has a mean Kane energy of 1 eV.", "Some polarisation reaches 1 per μm at 2.48 eV, and at 2.61 eV all of them do, a spread of 0.13 eV. The first polarisation lies nearly perpendicular to the bc plane and the last perpendicular to the ab plane, 74° apart.", "Up to 9 eV, the mean ε₂, smoothed by 0.1 eV, has 5 peaks, of which the lowest in energy and the most prominent are 0.55 at 2.7 eV, 5.7 at 4.7 eV, 5.1 at 5.5 eV and 3.1 at 8.1 eV.", "The mean index rises by 0.0981 from 656 to 486 nm, for an Abbe number of 10.4, which doesn't count, since the crystal absorbs at or near those wavelengths.", "Sunlight (AM1.5G) offers 7.2 mA/cm² above the band gap of 2.42 eV, of which a film 500 nm thick on a mirror, with no reflection at its front, absorbs 5.1 by direct transitions. With only the radiative loss of a perfect absorber with that gap, a film's efficiency would be 9.9%. That is as uncertain as the absorption near the edge.", "The shift exceeds the gap that it corrects, so the strength of the absorption near the edge is uncertain. Where that absorption is strong, the index is uncertain too, even at long wavelengths. In a magnet one shift for all transitions is crude, and those within an ion's own shell, which colour many such crystals, are missing. Local fields would lower the index and the absorption most for light polarised perpendicular to its chains.", "The remaining notes are on the crystal's structure and ground state.", "The crystal's relaxation moved far from the starting structure.", "The crystal lies 53 meV per atom above another structure of this formula, one from the Materials Project in space group Pbcm."]}, "run_times": {"this_property": ["HSE06 single point with band energies (12 atoms, 75 k-points, bands at 6 k-points, spin-polarised): 2.0 min on 16 vCPUs (Intel Xeon).", "r²SCAN+U+rVV10 single point with independent-particle optics (12 atoms, 320 k-points, 160-point k-mesh for the optics, 93 bands, k·p interpolation between the k-points, spin-polarised): 1.9 min on 16 vCPUs (Intel Xeon).", "r²SCAN+U+rVV10 single point with independent-particle optics (12 atoms, 320 k-points, 1 k-point for the optics, 26 empty bands, spin-polarised): 24 s on 16 vCPUs (AMD EPYC).", "Together these used 69 vCPU-minutes."]}}